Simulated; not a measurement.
{"formula": "TlAgScCl5", "space_group": "C2/c", "property": "orbital make-up of the electronic states", "method": {"name": "r²SCAN+rVV10, with Löwdin's projections of the states", "program": "our DFT code", "known_error": "In our tests on 61 crystals, our DFT code and VASP agreed within 0.05 eV on a centre and 1 point on a share nine times in ten, but another choice of orbitals often changes a share by 10 to 60% of itself, and typically moves a centre by 0.1 eV, or by 0.3 for an early metal's d and 0.7 for a metal's p."}, "notes": ["Our DFT code projects the states on free atoms' orbitals, made orthogonal by Löwdin's method, and our own script averages over energy, so counts and shares are approximate.", "A shell's centre is the mean energy of the middle 80% of its filled states, over all its element's atoms, and its marks are the means around their 10% and 90% points. Its count includes its share of the bonds, so a formally empty shell has one too.", "Energies are from the valence-band top, and states are counted down to −12 eV, or −17 for Tl 6s, Tl 6p, Sc 3d and Cl 3p. A shell may have gaps between its marks, so its centre is a mean and needn't be a level. Weight in a distant band can pull a mark far out, and the centre too.", "The shares of the highest filled and the lowest empty state are means over any states that are degenerate with them. Those within 0.3 eV can differ, since a flatter band nearby can outweigh that state.", "The rest of the states lies in shells that aren't named, such as most elements' outer s, or in no orbital, as between the atoms. Most metals' empty p shells aren't projected on, so their neighbours' counts and shares take in part of that weight.", "The d shell of Sc is wide enough to take in part of the neighbours' states, so its weight in the filled states can be too high.", "These states are calculated without spin–orbit coupling, which would split Tl 6p.", "The remaining notes are on the crystal's structure and ground state.", "r²SCAN+rVV10 puts Cu's and Ag's filled d levels too high, so such a compound's gap is typically 1 to 2 eV too narrow, and can close."], "caution": "The crystal's structure or ground state is in some doubt; see the notes after the results.", "structure": {"cell": {"a": 8.118, "b": 11.412, "c": 9.297, "beta": 104.48}, "sites": [["Tl", "4e", 0, 0.362, 0.25], ["Ag", "4e", 0, 0.6503, 0.25], ["Sc", "4a", 0, 0, 0], ["Cl", "4e", 0, 0.0844, 0.25], ["Cl", "8f", 0.1176, 0.1889, 0.602], ["Cl", "8f", 0.2048, 0.4282, 0.9821]], "relaxed_in": "r²SCAN+rVV10", "starting_structure": "a calculated one from the Alexandria database"}, "values": {"filled_shells": {"Tl 6s": {"electrons_per_atom": 2.0, "centre_eV": -3.18, "lower_mark_eV": -4.7, "upper_mark_eV": -0.5}, "Tl 6p": {"electrons_per_atom": 0.7, "centre_eV": null, "lower_mark_eV": null, "upper_mark_eV": -1.3}, "Ag 4d": {"electrons_per_atom": 9.9, "centre_eV": -1.71, "lower_mark_eV": -3.4, "upper_mark_eV": -0.4}, "Sc 3d": {"electrons_per_atom": 1.5, "centre_eV": null, "lower_mark_eV": null, "upper_mark_eV": -1.0}, "Cl 3p": {"electrons_per_atom": 5.5, "centre_eV": -2.36, "lower_mark_eV": -3.9, "upper_mark_eV": -0.7}}, "shares_within_0.3_eV_of_the_valence_band_top_percent": {"Cl 3p": 52, "Ag 4d": 38, "Tl 6s": 6, "Sc 3d": 2, "the rest": 2}, "shares_within_0.3_eV_of_the_conduction_band_bottom_percent": {"Sc 3d": 84, "Cl 3p": 6, "Tl 6p": 4, "the rest": 7}, "shares_of_the_highest_filled_state_percent": {"Cl 3p": 54, "Ag 4d": 35, "Tl 6s": 10, "the rest": 1}, "shares_of_the_lowest_empty_state_percent": {"Sc 3d": 85, "Cl 3p": 4, "the rest": 11}}, "ground_state": {"method": "r²SCAN+rVV10", "program": "our DFT code", "energy_above_hull_meV_per_atom": 37, "magnetic_order": "none"}, "notes_on_the_results": {"notes": ["Part of Tl 6p lies far down, among the s bands, which pull its lower mark down to −14.6 eV, and can pull its centre too, which comes out at −5.04 eV, so neither is given as a value.", "Part of Sc 3d lies far down, among the s bands, which pull its lower mark down to −11.5 eV, and can pull its centre too, which comes out at −3.39 eV, so neither is given as a value.", "The remaining notes are on the crystal's structure and ground state.", "The crystal's relaxation moved far from the starting structure."]}, "run_times": {"this_property": ["Our DFT code, r²SCAN+rVV10 single point with density of states (16 atoms, 48 k-points, 486-point k-mesh for the density of states): 41 s on 16 vCPUs (Intel Xeon)."]}}